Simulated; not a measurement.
{"formula": "Cr2TaTe6", "space_group": "C2/m", "property": "Bader charges", "method": {"name": "r²SCAN+rVV10, with Bader's analysis of the density", "program": "our DFT code", "known_error": "In our tests on over 100 crystals, our DFT code's and VASP's mean charges of an element differed by 0.01 e in the median, and by about 0.3 e at most, in perchlorates, where our DFT code's match a calculation with all the electrons."}, "notes": ["Sites are numbered by element in the order of the structure's list, and are given only where an element's atoms differ by 0.05 e or more.", "A Bader charge is not an oxidation state: in a salt it's usually smaller, and in an alloy it also counts how the atoms share the space.", "Our own script averages the atoms' charges, and gives any maximum of the density on a bond between two like atoms of a non-metal or metalloid to those atoms.", "Electrons between the atoms, as in an electride, count as an atom's unless the density has a maximum there.", "The values leave out spin–orbit coupling.", "The remaining notes are on the crystal's structure and ground state.", "r²SCAN+rVV10 can give a metal moments that are too large, or that the real one lacks, and can choose the wrong order."], "caution": "The crystal's structure or ground state is in some doubt; see the notes after the results.", "values": {"mean_charges_e": {"Cr": 0.95, "Ta": 1.42, "Te": -0.55}, "charges_of_unlike_sites_e": {"Te1": -0.57, "Te2": -0.49, "Te3": -0.59}, "mean_basin_volumes_Å3": {"Cr": 11.8, "Ta": 15.6, "Te": 34.8}}, "structure": {"cell": {"a": 13.686, "b": 3.774, "c": 10.951, "beta": 118.64}, "sites": [["Cr", "4i", 0.3371, 0, 0.6736], ["Ta", "2a", 0, 0, 0], ["Te", "4i", 0.0011, 0, 0.2536], ["Te", "4i", 0.3245, 0, 0.4193], ["Te", "4i", 0.3296, 0, 0.9169]], "relaxed_in": "r²SCAN+rVV10", "starting_structure": "a calculated one from the Alexandria database"}, "ground_state": {"method": "r²SCAN+rVV10", "program": "our DFT code", "energy_above_hull_meV_per_atom": 21, "magnetic_order": "ferromagnetic", "kind_of_order_is_decided_in_this_method": false}, "notes_on_the_results": {"notes": ["The remaining notes are on the crystal's structure and ground state.", "The magnetic order is undecided, since the lowest states are too close to rank with confidence."]}, "run_times": {"this_property": ["Our DFT code, r²SCAN+rVV10 single point with Bader charges (9 atoms, 450 k-points, spin-polarised): 66 s on 16 vCPUs (AMD EPYC)."]}}